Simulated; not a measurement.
{"step": "CoHCl* + H* → CoCl* + H2*", "face": "Co(0001)", "about": "Part of a network of reactions for the thermal atomic layer deposition of Co on itself. The slab was cut from the crystal at rev-vdW-DF2's lattice (a = 2.478, c = 4.003 Å), and is 6.0 Å thick, with its lowest 50% of atoms held. It's a magnet in rev-vdW-DF2, with up to 1.7 μB on an atom, and the learned potentials that proposed its structures take no spin. In rev-vdW-DF2's tests of this slab with Cl, CO and an adatom, a finer k-mesh than the energies' moved an energy of adsorption by up to 0.02 eV (1.2%), a wider cell (where the site was the same) by 0.01 eV (0.7%), and more held layers by 0.02 eV (0.9%), where the percentages are of those energies' mean size. r²SCAN+rVV10 makes the clean slab a stronger magnet than rev-vdW-DF2 does (1.80 μB an atom against 1.67), and can stand apart on it: counted from CH₄ and H₂, it puts a C atom 0.67 eV higher, against at most 0.13 on the pure metals without spin.", "method": "Plane-wave PAW DFT in our DFT code. rev-vdW-DF2 made the structures and vibrations, from starts that learned potentials proposed, and r²SCAN+rVV10, optB88-vdW and RPBE are single points on those structures. optB88-vdW is close kin to rev-vdW-DF2, so their agreement shows little, and RPBE has no dispersion, so it binds large fragments too weakly. A star marks what is adsorbed. Each fragment is alone in its cell on a clean face, where a film that grows is crowded and rough. Energies are electronic, with no zero-point energy unless they say so. The slab is Co64, with its lowest 32 atoms held, in a cell of 0.85 nm² by 22.5 Å, with a dipole correction. Its k-mesh is 2×2 shifted for structures and 3×3 shifted for energies, which are extrapolated from a Gaussian smearing of 0.2 eV. Each energy had a search for lower electronic states. rev-vdW-DF2's also tested for a magnet, and the other methods have spin only where it found one. Wavenumbers are with the slab held still, so by the reduced mass the stretch of a bond to one of its atoms is too low, by up to about half where that atom is much the lighter. Reactants and products are each at their lowest found, and apart, from runs that aren't among those timed here. For a metal complex that any cycle doses, a whole silane, H2, O2, O3 and N2O, that is only among the forms in which it lands from the gas. Atoms count as bonded within 1.22 times the sum of their covalent radii plus 0.1 Å, and hollows of different stacking aren't told apart.", "search": "The learned potential PET-MAD began 36 scans and 80 guesses with the bonds half made, and refined the lowest. Another learned potential climbed from 32 copies of the lowest tops. DFT tried 1 of the lowest paths, and a lower one may exist. Moves between sites and conformers are taken to be faster than the step. One calculator jumped between all these structures, which is the likely cause of any warning on its trajectory's energy.", "known_errors": ["Against 15 barriers of small molecules on Ru, Rh, Ir and NiAl, derived from measurements (three are those of functionals that match molecular beams, one of them RPBE), the mean absolute error was 0.41 eV (46% of the mean size) in rev-vdW-DF2, 0.50 (55%) in r²SCAN+rVV10, 0.35 (39%) in optB88-vdW and 0.16 (18%) in RPBE. On average rev-vdW-DF2 put the 7 from the gas 0.56 eV (77%) too low, the 5 splittings on the surface 0.29 eV (31%) too low and the 3 recombinations 0.28 eV (22%) too high. In rev-vdW-DF2, 29 differences between them of over 0.2 eV (0.87 on average) were 58% off, and 86% had the right sign. So rev-vdW-DF2 missed our pass mark (0.2 eV and 25%, with differences under 50% off and 85% right in sign). RPBE met it. Trends between faces are barely tested. No measured case had a halogen, a precursor or a large ligand, or was on Mo or a silicide.", "In all 26 whole reactions that were checked against tabulated enthalpies (of metal halides, carbonyls and RuO₄), all four methods put the way from the gaseous precursor to the film too far uphill, by a mean 1.6 to 1.9 eV a molecule (47% to 57% of the mean size). Their spread doesn't show this error, and how it's shared among the steps is unknown.", "A random 162 steps were searched again on PET-MAD alone, about three times as hard and from another seed. In rev-vdW-DF2 its top was over 0.1 eV lower (about 14% of a typical barrier) in 24, and that much higher in 11. Only 10 of the lower ones were converged saddles that lead to the products, and those were at most 0.5 eV lower.", "As a test of the program alone, VASP made r²SCAN+rVV10 single points on the same structures for 1099 steps of smaller fragments without spin. Its barriers differed from our DFT code's by a mean 0.004 eV (0.6% of their mean size), and by at most 0.03."], "outcome": "On the lowest proposed path DFT couldn't converge this step's saddle, so the barrier is only an estimate, which may be too high or too low. The top is no stationary point: DFT relaxed it with its reacting coordinates held where PET-MAD's path was highest, and with springs on any other bond within the adsorbate that was about to part. ", "reaction_energy_eV": {"rev-vdW-DF2": 0.76, "r²SCAN+rVV10": 0.67, "optB88-vdW": 0.74, "RPBE": 0.43, "range": "0.33 eV, 51% of their mean size (0.09 eV without RPBE)", "signs": "agree"}, "in_rev-vdW-DF2": {"apart": {"CoHCl*": "Co to 3 Co; Cl to 1 Co; H to 1 Co", "H*": "H to 3 Co", "CoCl*": "Co to 3 Co", "H2*": "H to 1 Co (×2)"}, "at_the_top": {"bonds_to_the_slab_Å": {"Co1–Co(s)": [2.26, 2.28, 2.29]}, "own_bonds_Å": {"Co1–Cl2": 2.09, "H3–H4": 0.77}, "bader_charge_e": -0.14, "bader_charges_e": {"Co1": 0.37, "Cl2": -0.5, "H3": -0.01, "H4": -0.01}, "work_function_eV": {"clean": 5.21, "with_it": 5.96}, "d_band_centre_of_the_bonded_atoms_when_clean_eV": -1.39, "moment_of_the_cell_μB": {"clean": 106.89, "with_it": 108.84}, "largest_move_of_a_slab_atom_Å": 0.06, "wavenumbers_cm-1": "26 29 85 109 122 169 180 243 428 507 527 4078", "structure_Å": "Co1 0.00 0.00 1.75; Cl2 -0.11 0.57 3.76; H3 0.61 -2.20 3.17; H4 0.74 -2.95 3.27; Co(s) 0.00 1.46 0.01; Co(s) 1.29 -0.77 0.02; Co(s) -1.28 -0.77 0.02"}}, "run_times": ["a search for a fragment's poses with the learned potential PET-MAD (67 atoms): 144 s on 16 vCPUs (AMD EPYC).", "a search for a step's saddles with the learned potential PET-MAD (68 atoms): 2,859 s on 16 vCPUs (AMD EPYC).", "rev-vdW-DF2 search for a saddle and its ends in our DFT code, with the learned potential PET-MAD choosing the steps (68 atoms): 2,673 s on 16 vCPUs (AMD EPYC).", "rev-vdW-DF2 relaxation of a slab in our DFT code (64 atoms): 82 s on 16 vCPUs (Intel Xeon).", "rev-vdW-DF2 single point on a slab in our DFT code, with a search for lower electronic states, 3 runs (64 to 68 atoms): 138 to 298 s each on 16 vCPUs (Intel Xeon).", "r²SCAN+rVV10 single point on a slab in our DFT code, with a search for lower electronic states, 2 runs (64 to 68 atoms): 241 to 677 s each on 16 vCPUs (AMD EPYC, Intel Xeon).", "optB88-vdW single point on a slab in our DFT code, with a search for lower electronic states, 2 runs (64 to 68 atoms): 223 to 277 s each on 16 vCPUs (AMD EPYC, Intel Xeon).", "RPBE single point on a slab in our DFT code, with a search for lower electronic states, 2 runs (64 to 68 atoms): 118 to 124 s each on 16 vCPUs (AMD EPYC).", "searches for saddles and their ends with a learned potential, and not DFT (68 atoms): 20 s on one shared H100.", "rev-vdW-DF2 force constants of an adsorbate by finite differences in our DFT code (68 atoms): 1,100 s on 16 vCPUs (Intel Xeon)."]}